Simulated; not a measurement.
{"formula": "DyNiGe2", "space_group": "Immm", "property": "electric field gradients and quadrupole couplings", "method": {"name": "r²SCAN", "program": "our DFT code", "known_error": "In our tests on 74 crystals, 83 quadrupole couplings of various elements lay typically 10% from the measured ones, and within 25% four times in five, though small ones can be far off."}, "notes": ["The gradients are for atoms at rest. Vzz is the tensor's principal value of largest size. A coupling is the size of eQVzz/h, for the isotope's tabulated quadrupole moment Q (Stone, IAEA, INDC(NDS)-0833, 2021). A site's number counts its element's sites in the structure's order.", "The gradient at Ni is less sure than the known error says. In our repeats of gradients over 0.3 × 10²¹ V/m² that passed our other checks, our DFT code's and VASP's sizes differed by over a quarter at 17 of 48 sites of Ni and 12 of 44 of Ir, against 4% of all others.", "In our tests on five metals of lanthanides with 4f in the core, each relaxed in both codes, our DFT code's and VASP's gradients at atoms other than the lanthanide and Pt differed by up to a quarter, and small ones and their asymmetries by more.", "Any hyperfine field from the 4f moments of Dy is left out.", "The remaining notes are on the crystal's structure and ground state.", "A real form can lie above another if it is made at high pressure or temperature. DFT can also misrank two forms, as r²SCAN puts rutile above anatase, and hcp Co above bcc.", "Dy is calculated as trivalent, with its 4f electrons held in the core, so their moment and levels are left out. Its PAW file is pslibrary's, regenerated with an added f projector that was set by agreement with VASP."], "caution": "Some of these results are doubtful; see the notes after them.", "structure": {"cell": {"a": 4.142, "b": 8.449, "c": 15.874}, "sites": [["Dy", "4g", 0, 0.2415, 0], ["Dy", "4i", 0, 0, 0.2043], ["Ni", "8l", 0, 0.2495, 0.3517], ["Ge", "4i", 0, 0, 0.4208], ["Ge", "4j", 0.5, 0, 0.0768], ["Ge", "8l", 0, 0.3423, 0.1961]], "relaxed_in": "r²SCAN", "starting_structure": "a measured one from the Crystallography Open Database"}, "values": {"sites": {"Dy1": {"Vzz_1e21_V_per_m2": null}, "Dy2": {"Vzz_1e21_V_per_m2": null}, "Ni": {"Vzz_1e21_V_per_m2": 2.38, "asymmetry": 0.97, "isotope": "61Ni", "quadrupole_coupling_size_MHz": 9.33, "highest_NQR_line_MHz": 5.35}, "Ge1": {"Vzz_1e21_V_per_m2": -12.4, "asymmetry": 0.01, "Vzz_axis": "along b", "isotope": "73Ge", "quadrupole_coupling_size_MHz": 58.8, "highest_NQR_line_MHz": 9.8}, "Ge2": {"Vzz_1e21_V_per_m2": 4.62, "asymmetry": 0.6, "Vzz_axis": "along c (towards a neighbouring Ge)", "isotope": "73Ge", "quadrupole_coupling_size_MHz": 21.9, "highest_NQR_line_MHz": 3.54}, "Ge3": {"Vzz_1e21_V_per_m2": 12.6, "asymmetry": 0.09, "Vzz_axis": "at 90° to its shortest bond (to Ni)", "isotope": "73Ge", "quadrupole_coupling_size_MHz": 59.6, "highest_NQR_line_MHz": 9.92}}}, "ground_state": {"method": "r²SCAN", "program": "our DFT code", "energy_above_hull_meV_per_atom": 9, "magnetic_order_without_4f_moments": "none"}, "notes_on_the_results": {"notes": ["In 10²¹ V/m², Vzz comes out as +5.69 (asymmetry 0.82) at Dy1 and −3.76 (asymmetry 0.15) at Dy2. That isn't given as a value, since the 4f electrons are frozen as a round shell, which leaves out their own gradient.", "By Löwdin's projections, Ge1's p orbital along the axis of Vzz holds 1.11 electrons, and the two across it 0.88 each on average; Ge2's p orbital along the axis of Vzz holds 0.94 electrons, and the two across it 1.12 each on average; Ge3's p orbital along the axis of Vzz holds 0.84 electrons, and the two across it 1.03 each on average. These counts move charge from anions to cations, so they compare only between sites with like neighbours, and to about 0.03 electron. In our tests such counts followed large changes of a gradient, but not always those of about 10%.", "At Ni, a coarser mesh of k-points may change the gradient by up to a quarter, or by 0.04 × 10²¹ V/m² where it is small.", "Where the asymmetry is near 1, Vzz's sign and axis say little.", "The remaining notes are on the crystal's structure and ground state.", "The crystal lies 9 meV per atom above another structure of this formula, one from the Materials Project in space group Cmcm."]}, "run_times": {"this_property": ["Our DFT code, r²SCAN single point with electric field gradients, 2 runs (16 atoms): 20 s (384 k-points) and 28 s (640 k-points) on 16 vCPUs (AMD EPYC).", "Our DFT code, r²SCAN single point (16 atoms, 384 k-points): 34 s on 16 vCPUs (AMD EPYC).", "Together these used 22 vCPU-minutes."]}}